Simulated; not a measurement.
{"formula": "Tl", "space_group": "P6_3/mmc", "property": "relaxed structure and formation energy", "method": {"name": "r²SCAN", "program": "dft", "known_error": "On elements in our tests, it missed measured volumes by 1.5% on average. Its competing phases and elements may have used one too. Put on one zero, their energies agreed within 0.13 meV per atom in nine of ten, but about one magnetic run in fifty ended in another state."}, "notes": ["A learned potential took the relaxation's first steps, and DFT finished it. No distortion of lower symmetry was looked for, except any that an order of spins or orbitals brings, so the crystal may be unstable against one.", "The values with spin–orbit coupling rest on a further run, with no atom moved. All the others leave it out.", "The hull is built from a list of measured and predicted phases of these elements, in the same method. Most of those were relaxed by a learned potential and then loosely by DFT, which in a few left the potential's cell as it was.", "Without spin–orbit coupling, which lowers free atoms of Tl, Pb, Bi and Po, the cohesive energy is too high.", "The states at the Fermi level are averaged over about 0.1 eV.", "The formation energy is relative to hcp Tl."], "caution": "Some of these results are doubtful; see the notes after them.", "values": {"formation_energy_eV_per_atom": 0.0, "energy_above_hull_meV_per_atom": 0, "cohesive_energy_eV_per_atom": 2.08, "band_gap_eV": 0.0, "states_at_fermi_level_per_eV_per_atom": 0.41, "unenhanced_sommerfeld_coefficient_mJ_per_K2_per_mol_of_atoms": 0.96, "density_g_per_cm3": 11.28, "volume_Å3_per_atom": 30.1, "magnetic_order": "none", "band_gap_with_spin_orbit_eV": 0.0, "states_at_fermi_level_with_spin_orbit_per_eV_per_atom": 0.39, "dimensions_of_bonding": 3, "is_polar": false, "nearest_neighbours_Å": {"Tl–Tl": 3.45}, "neighbours": {"Tl": "12 Tl (6 at 3.45 and 6 at 3.54 Å) [anticuboctahedron]"}}, "measured": ["Measured at 297 K: a = 3.456 Å and c = 5.525 Å (Wyckoff, Crystal Structures, volume 1, 1963; COD 9008519). The relaxed volume is 5.4% larger.", "The measured positron lifetime in the perfect crystal is 226 ps (quoted by Zhang et al., arXiv:1510.06471, 2015).", "The measured isotropic shear modulus is 5.3 GPa, the mean of bounds of 4.49 and 6.20 GPa, at room temperature, from the elastic constants, on single crystals (assessed by Tromans, International Journal of Research and Reviews in Applied Sciences, 2011).", "The measured isotropic Young's modulus is 15.3 GPa, the mean of bounds of 12.94 and 17.61 GPa, at room temperature, from the elastic constants, on single crystals (assessed by Tromans, International Journal of Research and Reviews in Applied Sciences, 2011).", "The measured isotropic Poisson's ratio is 0.428, from the averages of Voigt's and Reuss's moduli, at room temperature, from the elastic constants, on single crystals (assessed by Tromans, International Journal of Research and Reviews in Applied Sciences, 2011).", "The measured Debye temperature is 78.5 K, in the low-temperature limit (quoted by Chen and Sundman, Acta Materialia, 2001).", "The measured heat capacity is 26.3 J/(K·mol of atoms), at 298 K (quoted by the CRC Handbook of Chemistry and Physics, 2000).", "The measured standard entropy is 64.2 J/(K·mol of atoms), at 298 K (quoted by the CRC Handbook of Chemistry and Physics, 2000).", "The measured resistivity is 15 μΩ cm, at 273 K (quoted by Wikipedia).", "The measured elastic constants are C₁₁ = 40.8 GPa, C₁₂ = 35.4 GPa, C₁₃ = 29 GPa, C₃₃ = 52.8 GPa and C₄₄ = 7.26 GPa, at 300 K, by the ultrasonic pulse-echo technique, on a single crystal (Ferris et al., Journal of Applied Physics, 1963).", "Measured: Sommerfeld coefficient 1.47 mJ/(K²·mol of atoms) (α, A3).", "Measured: band gap 0 eV (a metal, no gap).", "Measured: cohesive energy 182.2 kJ/mol, or 1.888 eV per atom (sublimation enthalpy to atoms).", "Measured: cohesive energy 1.86 eV per atom (298 K).", "Measured: cohesive energy 181 kJ/mol (atomization enthalpy at 298 K).", "Measured: density 11.8 g/cm³ (hexagonal, single crystal, 300 K).", "Measured: density 11.84 g/cm³ (293 K).", "Measured: density 11.8 g/cm³ (298 K).", "Measured: volume 28.57 Å³/atom (297 K, diffraction)."], "structure": {"cell": {"a": 3.54, "c": 5.548}, "sites": [["Tl", "2c", "1/3", "2/3", 0.25]], "relaxed_in": "r²SCAN", "before_relaxation": {"source": "a measured one from the Crystallography Open Database", "space_group": "P6_3/mmc", "cell": {"a": 3.456, "c": 5.525}, "sites": [["Tl", "2c", "1/3", "2/3", 0.25]]}}, "notes_on_the_results": {"notes": ["Its volume ends 5% larger than in the measured structure from which it began, which is beyond the usual error.", "Another structure of this formula, one from the Materials Project in space group Im-3m, lies 5 meV per atom above the crystal, which counts as a tie, and has nearly the same volume.", "The relaxed crystal is itself among the listed phases, one from the Materials Project, and the Materials Project or the COD lists a sample in its space group.", "No moments survive from a start with parallel spins."]}, "run_times": {"relaxation_and_ground_state": ["r²SCAN single point (2 atoms, 196 k-points, spin-polarised): 5 s on 4 vCPUs (Intel Xeon).", "r²SCAN relaxation, 2 runs (2 atoms, 6 steps): 13 s (1,764 k-points) and 18 s (4,332 k-points) on 4 vCPUs.", "r²SCAN single point with band energies (2 atoms, 847 k-points, bands at 300 k-points): 9 s on 4 vCPUs (AMD EPYC).", "r²SCAN single point with density of states (2 atoms, 2,816 k-points): 10 s on 4 vCPUs (AMD EPYC).", "r²SCAN+SOC single point with density of states (2 atoms, 2,816 k-points): 7 s on 16 vCPUs (AMD EPYC).", "Together these used 5.5 vCPU-minutes."]}}